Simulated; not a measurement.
{"defect": "interstitial H", "place": "1.3 Å into the GaN from interface 2, GaN(1-100) under SiO₂", "stack": "SiO₂ on GaN(1-100)", "series": ["interstitial H in a stack of SiO₂ on GaN(1-100), by its depth at interface 2, GaN(1-100) under SiO₂"], "model": "The clean cell has 269 atoms and is 12.7 × 10.4 Å in the plane. It repeats 13 Å of GaN and 12 Å of amorphous SiO₂, with no vacuum. In the plane the GaN has r²SCAN's lattice constant (a = 3.184 Å). The film is one small, fully bonded network of about 2.2 g/cm³, which stands in for the glass. Each face has seven Ga–O and seven N–Si bonds to the film. The cell is one of 48 networks that were annealed by switching bonds under a model of springs, with four H atoms on chosen sorts of site. The learned potential PET-MAD relaxed the lowest, and r²SCAN chose among eight for a low energy, a clean gap, a small field in the channel and a usual density. The cell was aged until 47 anneals and pushes with PET-MAD proposed nothing that r²SCAN put 0.01 eV lower. r²SCAN then relaxed its atoms and its period. A real interface has many local structures, and this is only one.", "method": "Plane-wave PAW DFT in our DFT code, with waves that fade out about a cutoff of 510 eV and end at 561, the one k-point (¼, ¼, ¼) and 0.01 eV of Gaussian smearing. The meta-GGA r²SCAN and the screened hybrid HSE06 each relaxed all the atoms, at a fixed lattice. The learned potential PET-MAD, which knows no charge, relaxed 70 starts near this site and proposed 32 forms. Rough neutral single points, and then the relaxed states' orbitals, suggested which charges could be stable with the Fermi level between about -1.3 and 4.8 eV on HSE06's scale below. No charge past ±4 was tried, nor past ±2 in a cell that differs from the clean one only by an O atom or an added H. r²SCAN relaxed the likeliest forms, and some that were built by rule, with the charge +1, 0 or −1. In each charge that it held, it also relaxed any new form among the lowest two that another learned potential found from those forms and 32 or more distortions. That search had two rounds, whose starts and forms are counted together, repeats included. The second had more and other distortions, and handed up to twice as many forms to r²SCAN. HSE06 relaxed the lowest of them and further starts, with the charge +1, 0 or −1. Each charge's lowest state was then solved again, in every functional, with a free spin and a search for lower electronic states. A charge counts only if it stays at the defect. Its periodic images are removed by this study's own solution of Komsa and Pasquarello's model, with a Gaussian charge and a fitted dipole between layers of calculated permittivity, lined up at the far atoms. As a check, HSE06 relaxed each state again in a cell of twice the area, without that search. A layer's band edges are calculated apart, in the same functional on a k-mesh, and lined up by the potential at its inner atoms. They are the bulk material's, and lack a thin layer's confinement, though a monolayer's are those of the lone sheet. A crystal's have r²SCAN's shift from spin–orbit coupling, which nothing else has, and a glass's lie in the tails of its bands. No energy has vibrations or temperature.", "known_errors": "Against 10 measured levels of dangling bonds at Si and SiC under SiO₂, HSE06 was 0.58 eV off on average (28% of the gap). That failed our check, as it did no better between like cases than predicting no change. On Si its +1/0 levels were on average 0.31 eV too low (28%), and its 0/−1 levels 0.13 eV too high (12%). On SiC those of a C adatom over a second-layer C, which may not be the measured centre, were 2.01 eV too high (62%). On the hollow site, which was tried afterwards, its +1/0 level was 0.43 eV too low (13%), and its 0/−1 level 0.92 eV too high (28%). Against 46 measured levels of main-group defects in bulk crystals, placed in the middle of such stacks' channels, HSE06 gave a value for 43, and was 0.13 eV off on average (7% of the gap). That missed our marks, but beat predicting no change between like cases. Against 24 measured levels of transition metals placed likewise, HSE06 was 0.18 eV off on average (13% of the gap). That passed our check. Against 9 measured levels in insulators, which are less surely assigned, HSE06 gave a value for 7, and was 0.54 eV off on average (8% of the insulator's calculated gap), mostly too low. That missed our marks, but beat predicting no change between like cases. Against 36 measured valence offsets at insulators, HSE06 was 0.73 eV off on average (36% of their size), mostly too low. That missed our marks, but beat predicting no change between like cases. HSE06's isotropic hyperfine couplings were a median of 22% from 9 measured ones. That missed our marks, but beat predicting no change between like cases. A 4×4 k-mesh moved r²SCAN's formation energies of seven defects by up to 0.03 eV (about 1%) in a stack on Si that is 12 Å wide, and a Si vacancy's by 0.18 eV (about 5%) in one of 11 Å. The search for forms had one round unless the method says two, and it can miss a lower one, above all in a glass. After one round, a harder search put some charge over 0.1 eV lower in r²SCAN in 18 of 70 random defects, by 0.55 eV on average (19% of those formation energies) and up to 1.3. After two, a third round did so in 8 of 50 others, by 0.47 eV on average (23% of those formation energies) and up to 1.0. A state with fewer than two unpaired electrons had our DFT code's light search for lower electronic states, and its standard one lowered none of 180 such states. In 139 defects, VASP's r²SCAN levels on the same structures differed by 0.02 eV on average (0.8% of the first layer's HSE06 gap).", "notes": ["In HSE06's charge 0 the H is no atom or hydride, but still a proton on an anion, and each electron beyond charge +1 lies on the stack's own atoms beside it.", "In charge −1 it lies 2.5 Å into the GaN from interface 2, GaN(1-100) under SiO₂."], "conventions": "Edges, levels and orbitals count from each functional's own valence edge of GaN, where that layer comes nearest to the defect. A formation energy has the Fermi level there, and exchanges atoms with H₂ molecules. Atoms keep their numbers in the clean stack. The near atoms' places count from the defect's centre, with z across the layers. Each is at its periodic image nearest that, so a bond may cross the cell's edge. An IAO charge is an atom's charge in our DFT code's intrinsic atomic orbitals. A distortion includes any shift of whole layers against each other, which so small a cell can exaggerate.", "band_edges_eV": {"HSE06": {"GaN": {"valence": 0.0, "conduction": 3.21}, "amorphous SiO₂": {"valence": -1.27, "conduction": 6.2}}, "HISS": {"GaN": {"valence": 0.0, "conduction": 4.06}, "amorphous SiO₂": {"valence": -1.5, "conduction": 7.05}}, "TASK": {"GaN": {"valence": 0.0, "conduction": 3.11}, "amorphous SiO₂": {"valence": -1.08, "conduction": 7.42}}, "r²SCAN": {"GaN": {"valence": 0.0, "conduction": 2.36}, "amorphous SiO₂": {"valence": -0.99, "conduction": 5.38}}, "G₀W₀ from HSE06, in the bulk crystal, on HSE06's scale, with no like correction to the defect's levels": {"known_error": "G₀W₀'s edges aren't shown to be better than the hybrids'. It has no vertex terms or vibrations, its gap of Si is 1.41 eV, or 26% over the 1.12 measured at room temperature, and a start from r²SCAN made seven crystals' gaps 6 to 15% narrower.", "GaN": {"valence": -0.8, "conduction": 3.11}}}, "lowest held charges as the Fermi level rises through the gap of GaN": {"HSE06": ["+1", "−1"], "HISS": ["+1", "−1"], "TASK": ["+1", "−1"], "r²SCAN": ["+1"]}, "charge_transition_levels": [{"charges": "+1/0", "eV": {"HSE06": 3.11, "HISS": 3.59, "TASK": 2.66, "r²SCAN": 2.45}, "against GaN": {"in the gap": ["HSE06", "HISS", "TASK"], "over the conduction edge": ["r²SCAN"]}, "in_HSE06": {"both_charges_can_be_the_lowest": false, "mass_weighted_distortion_angstrom_root_u": 4.8, "from the edges of GaN, eV": {"over_valence": 3.11, "under_conduction": 0.1}, "from the edges of amorphous SiO₂, eV": {"over_valence": 4.38, "under_conduction": 3.09}, "at the fixed atoms of charge 0": {"vertical_level_eV": 1.74, "relaxation_energy_eV": 1.37}, "eV in a cell of twice the area": 3.13}}, {"charges": "+1/−1", "eV": {"HSE06": 3.03, "HISS": 3.51, "TASK": 2.54, "r²SCAN": 2.42}, "against GaN": {"in the gap": ["HSE06", "HISS", "TASK"], "over the conduction edge": ["r²SCAN"]}, "in_HSE06": {"both_charges_can_be_the_lowest": true, "mass_weighted_distortion_angstrom_root_u": 10.2, "note": "The two charges differ in their bonds, so the distortion and any relaxation energy include that rebonding, which may have a barrier.", "from the edges of GaN, eV": {"over_valence": 3.03, "under_conduction": 0.18}, "from the edges of amorphous SiO₂, eV": {"over_valence": 4.3, "under_conduction": 3.17}, "eV in a cell of twice the area": 3.04}}, {"charges": "0/−1", "eV": {"HSE06": 2.94, "HISS": 3.43, "TASK": 2.41, "r²SCAN": 2.38}, "against GaN": {"in the gap": ["HSE06", "HISS", "TASK"], "over the conduction edge": ["r²SCAN"]}, "in_HSE06": {"both_charges_can_be_the_lowest": false, "mass_weighted_distortion_angstrom_root_u": 12.1, "note": "The two charges differ in their bonds, so the distortion and any relaxation energy include that rebonding, which may have a barrier.", "from the edges of GaN, eV": {"over_valence": 2.94, "under_conduction": 0.27}, "from the edges of amorphous SiO₂, eV": {"over_valence": 4.21, "under_conduction": 3.26}, "at the fixed atoms of charge −1": {"vertical_level_eV": 1.04, "relaxation_energy_eV": 1.9}, "eV in a cell of twice the area": 2.94}}], "U = E(q+1) + E(q−1) − 2E(q), in eV, by q": {"0": {"HSE06": -0.17, "HISS": -0.16, "TASK": -0.25, "r²SCAN": -0.07}}, "charge_states": [{"charge": "+1", "formation_energy_eV": {"HSE06": -1.09, "HISS": -1.51, "r²SCAN": -0.51}, "in_HSE06": {"net_spin_moment_mu_B": 0, "atoms": [{"atom": "H270", "bonds_angstrom": {"N24": 1.004}, "iao_charge": 0.27}, {"atom": "Ga5", "bonds_angstrom": {"O206": 1.761, "N7": 1.902, "N23": 1.907}, "bond_angles_degrees": [114.3, 115.6, 119.8], "iao_charge": 1.04, "iao_charge_in_the_clean_stack": 0.96}, {"atom": "N24", "bonds_angstrom": {"H270": 1.004, "Ga41": 1.894, "Ga6": 1.906, "Ga22": 1.927}, "bond_angles_degrees": [100.0, 101.9, 109.8, 113.6, 114.2, 115.6], "iao_charge": -0.83, "iao_charge_in_the_clean_stack": -0.89}], "new_bonds_angstrom": {"N24–H270": 1.0}, "broken_bonds_angstrom": {"Ga5–N24": 3.11}, "largest_move_of_a_host_atom_angstrom": {"within 5 Å": 0.91, "beyond": 0.15}, "included_correction_for_periodic_images_eV": 0.13, "near_atoms_angstrom": {"H270": [0.06, -0.05, -0.02], "N24": [0.83, -0.27, 0.59], "Ga5": [-1.56, 0.76, -1.11], "O206": [-0.49, -0.34, -1.98], "Ga22": [0.74, -2.2, 0.53], "Ga6": [2.33, 0.34, -0.42], "Ga41": [0.68, 0.5, 2.31], "N23": [-2.54, -0.06, 0.3], "N11": [-0.82, -2.68, -0.49], "N7": [-1.03, 2.56, -0.81], "Si195": [-0.63, -1.95, -2.09], "O210": [2.29, -0.53, -1.97], "Ga26": [0.64, 3.03, 0.28], "N8": [2.19, 2.24, -0.66], "Ga21": [-2.47, -2.03, 0.35], "N55": [-0.94, -0.14, 3.09], "Ga34": [-2.5, 0.54, 2.14]}}, "change of HSE06's formation energy in a cell of twice the area, eV": -0.03, "higher_forms_without_the_electronic_search": {"r²SCAN": [{"eV_higher": 0.25, "net_spin_moment_mu_B": 0, "new_bonds_angstrom": {"N23–H270": 1.01}, "broken_bonds_angstrom": {"Ga5–N23": 3.09}}, {"eV_higher": 0.41, "net_spin_moment_mu_B": 0, "new_bonds_angstrom": {"Ga21–N27": 2.34, "N23–H270": 1.01}, "broken_bonds_angstrom": {"Ga21–N23": 2.99}}]}}, {"charge": "0", "formation_energy_eV": {"HSE06": 2.02, "HISS": 2.09, "r²SCAN": 1.95}, "in_HSE06": {"net_spin_moment_mu_B": 1, "atoms": [{"atom": "H270", "bonds_angstrom": {"N24": 1.012}, "iao_charge": 0.3}, {"atom": "Ga5", "bonds_angstrom": {"O206": 1.811, "N7": 2.017, "N23": 2.12}, "bond_angles_degrees": [101.4, 106.9, 113.4], "iao_charge": 0.69, "iao_charge_in_the_clean_stack": 0.96}, {"atom": "N24", "bonds_angstrom": {"H270": 1.012, "Ga41": 1.882, "Ga6": 1.903, "Ga22": 1.923}, "bond_angles_degrees": [101.6, 103.4, 108.9, 112.2, 114.4, 115.0], "iao_charge": -0.84, "iao_charge_in_the_clean_stack": -0.89}], "new_bonds_angstrom": {"N24–H270": 1.01}, "broken_bonds_angstrom": {"Ga5–N24": 3.38}, "largest_move_of_a_host_atom_angstrom": {"within 5 Å": 1.24, "beyond": 0.23}, "hirshfeld_spins": {"Ga5": 0.48, "N23": 0.07}, "hyperfine_couplings_MHz": [{"atom": "Ga5", "isotope": "Ga-69", "isotropic": 4473.1, "principal_values": [4381.8, 4382.0, 4655.4]}, {"atom": "O223", "isotope": "O-17", "isotropic": -47.7, "principal_values": [-62.8, -40.3, -39.9]}, {"atom": "O206", "isotope": "O-17", "isotropic": -40.3, "principal_values": [-60.0, -30.6, -30.3]}, {"atom": "Ga1", "isotope": "Ga-69", "isotropic": -47.4, "principal_values": [-53.0, -51.7, -37.6]}], "localised_orbitals": [{"eV": 2.3, "spin": "up", "filling": 1.0, "share_on_the_near_atoms": 0.71, "largest_shares": {"Ga5": 0.44, "N7": 0.08, "N23": 0.08, "O223": 0.07}}], "included_correction_for_periodic_images_eV": 0.0, "near_atoms_angstrom": {"H270": [0.0, 0.0, 0.0], "N24": [0.79, -0.25, 0.58], "O206": [-0.4, -0.33, -1.89], "Ga22": [0.71, -2.17, 0.53], "Ga6": [2.29, 0.34, -0.43], "Ga5": [-1.69, 0.85, -1.43], "Ga41": [0.67, 0.5, 2.3], "N23": [-2.55, -0.09, 0.26], "N11": [-0.84, -2.69, -0.48], "Si195": [-0.65, -1.91, -2.05], "N7": [-0.97, 2.63, -0.81], "O210": [2.33, -0.54, -1.98], "Ga26": [0.63, 3.04, 0.28], "N8": [2.2, 2.24, -0.66], "Ga21": [-2.5, -2.02, 0.34], "N55": [-0.96, -0.15, 3.09], "Ga34": [-2.51, 0.52, 2.08]}}, "change of HSE06's formation energy in a cell of twice the area, eV": 0.0, "higher_forms_without_the_electronic_search": {"r²SCAN": [{"eV_higher": 0.94, "net_spin_moment_mu_B": 1}]}}, {"charge": "−1", "formation_energy_eV": {"HSE06": 4.96, "HISS": 5.51, "r²SCAN": 4.33}, "in_HSE06": {"net_spin_moment_mu_B": 0, "atoms": [{"atom": "H270", "bonds_angstrom": {"Ga21": 1.767, "Ga17": 1.86, "Ga49": 1.869}, "bond_angles_degrees": [107.1, 110.1, 110.3], "iao_charge": -0.25}], "new_bonds_angstrom": {"Ga17–H270": 1.86, "Ga21–H270": 1.77, "Ga49–H270": 1.87}, "largest_move_of_a_host_atom_angstrom": {"within 5 Å": 0.14, "beyond": 0.09}, "localised_orbitals": [{"eV": 1.43, "spin": "both", "filling": 1.0, "share_on_the_near_atoms": 0.81, "largest_shares": {"H270": 0.35, "N39": 0.08, "N40": 0.08, "N4": 0.07}}], "included_correction_for_periodic_images_eV": 0.11, "near_atoms_angstrom": {"N24": [0.64, -0.13, 0.48], "Ga5": [-0.86, 0.56, -0.56], "O206": [-0.64, -0.35, -2.1], "Ga22": [0.64, -2.07, 0.49], "Ga6": [2.26, 0.36, -0.4], "Ga41": [0.67, 0.51, 2.26], "N23": [-2.45, -0.04, 0.31], "N7": [-0.89, 2.52, -0.73], "N11": [-0.89, -2.67, -0.5], "Si195": [-0.71, -1.94, -2.11], "O210": [2.23, -0.51, -1.97], "Ga26": [0.69, 3.1, 0.31], "N8": [2.23, 2.28, -0.65], "N55": [-0.94, -0.15, 3.11], "Ga21": [-2.61, -2.02, 0.4], "Ga34": [-2.52, 0.51, 2.14], "H270": [-4.1, -1.44, 1.15], "Ga49": [-4.12, -2.07, 2.91], "Ga17": [-5.58, -2.07, 0.22]}}, "change of HSE06's formation energy in a cell of twice the area, eV": 0.0, "higher_forms_without_the_electronic_search": {"HSE06": [{"eV_higher": 0.07, "net_spin_moment_mu_B": 0, "new_bonds_angstrom": {"Ga5–H270": 1.7, "Ga34–H270": 1.91}}], "r²SCAN": [{"eV_higher": 0.08, "net_spin_moment_mu_B": 0, "new_bonds_angstrom": {"Ga5–H270": 1.69, "Ga34–H270": 1.9}}, {"eV_higher": 0.16, "net_spin_moment_mu_B": 0, "new_bonds_angstrom": {"Ga21–H270": 1.79, "Ga22–H270": 1.8, "Ga53–H270": 1.8}}, {"eV_higher": 0.41, "net_spin_moment_mu_B": 0, "new_bonds_angstrom": {"Ga1–Ga5": 2.74, "N24–H270": 1.03}, "broken_bonds_angstrom": {"Ga5–N7": 2.42, "Ga5–N23": 2.87, "Ga5–N24": 3.91}}]}}], "agreement_of_the_functionals": {"formation_energies_of_one_sign": "3 of 3"}, "run_times": ["r²SCAN relaxation in our DFT code, 12 runs (269 to 270 atoms): 61 to 1,363 s each on 16 vCPUs (AMD EPYC, AMD EPYC 9755, Intel Xeon, Intel Xeon 6975P-C).", "search of the defect's forms with the learned potential PET-MAD, 2 runs (270 atoms): 417 to 430 s each on 16 vCPUs (AMD EPYC).", "r²SCAN single point with a search for lower states in our DFT code (269 atoms): 144 s on 16 vCPUs (AMD EPYC).", "r²SCAN rough single points on the proposed forms in our DFT code, 4 runs (270 atoms): 123 to 424 s each on 16 vCPUs (AMD EPYC, Intel Xeon).", "relaxations with a learned potential, and not DFT, 6 runs (270 atoms): 5 to 14 s each on one shared H100.", "r²SCAN single point with a search for lower states in our DFT code, 3 runs (270 atoms): 13 to 17 s each on one H100.", "r²SCAN relaxation in our DFT code, 7 runs (269 to 270 atoms): 13 to 14 s each on one H100.", "HSE06 relaxation in our DFT code (269 atoms): 459 s on 16 vCPUs (AMD EPYC).", "HSE06 single point with a search for lower states in our DFT code (269 atoms): 43 s on one H200.", "HSE06 relaxation in our DFT code, 7 runs (270 to 539 atoms): 16 to 89 s each on one H100.", "HSE06 single point with a search for lower states in our DFT code, 5 runs (270 atoms): 42 to 46 s each on one H100.", "HISS single point with a search for lower states in our DFT code, 3 runs (270 atoms): 58 to 59 s each on one H100.", "HISS single point with a search for lower states in our DFT code (269 atoms): 66 s on one H200.", "TASK single point with a search for lower states in our DFT code, 3 runs (270 atoms): 13 to 16 s each on one H100.", "TASK single point with a search for lower states in our DFT code (269 atoms): 142 s on 16 vCPUs (AMD EPYC).", "HSE06 relaxation in our DFT code (538 atoms): 42 s on one H200."]}